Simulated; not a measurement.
{"formula": "CuMnP2O7", "space_group": "C2", "property": "dielectric response", "method": {"name": "r²SCAN+U (U = 1.7 eV on Mn) finite displacements for the vibrations and the Born charges, by forces and Berry phases, and HSE06 perturbation theory for the electronic permittivity, at 0 K, in its magnetic order", "program": "dft", "known_error": "In our tests of this method on magnetic insulators in which HSE06 gave a value, most of them with a U, the electronic permittivity was typically 5% from the measured one (12 crystals, whose mean errors reached 10%), and the static one typically 7% (15, many measured at room temperature, whose mean errors reached 21%)."}, "notes": ["Perturbation theory here doesn't take r²SCAN with spin, so the electronic permittivity is HSE06's, on the same structure.", "The indices and the reflectance, at normal incidence, hold well below the gap and above the vibrations, and the polarisability is by Clausius and Mossotti's relation. A single permittivity is a mean over directions, and the single index and the reflectance follow from the mean electronic permittivity. The principal indices are listed lowest first, and the birefringence is their spread.", "Tensors have x along a and y in the plane of a and b, and a Born tensor is that of the atom at its site's listed position, with a row for each direction of the field. An element's sites are numbered in the structure's order.", "The listed frequencies are harmonic, at Γ and transverse, with each degenerate set given once. Stability away from Γ wasn't calculated.", "The remaining notes are on the crystal's structure and ground state.", "r²SCAN binds monovalent Cu in oxides too weakly against divalent Cu and the metal, by about 0.1 eV for each Cu atom in our test against measurement. So it makes Cu₂O unstable against CuO and Cu, though the real one is stable.", "r²SCAN+U can choose the wrong magnetic order, or give one to a crystal that really has none."], "caution": "Some of these results are doubtful; see the notes after them.", "values": {"static_permittivity": 20.5, "electronic_permittivity": 3.13, "ionic_permittivity": 17.4, "refractive_index": 1.77, "principal_refractive_indices": [1.703, 1.775, 1.828], "birefringence": 0.125, "reflectance_below_the_gap": 0.077, "electronic_polarisability_Å3_per_formula_unit": 12.2, "static_permittivity_tensor": [[26.6, 0, -18.8], [0, 8.58, 0], [-18.8, 0, 26.4]], "electronic_permittivity_tensor": [[3.0, 0, 0.12], [0, 3.34, 0], [0.12, 0, 3.06]], "born_charges_e": [{"site": "Cu", "mean": 2.04, "tensor": [[2.13, 0, 0.13], [0, 1.74, 0], [0.22, 0, 2.25]]}, {"site": "Mn", "mean": 2.73, "tensor": [[2.5, 0, 0.24], [0, 3.35, 0], [0.19, 0, 2.33]]}, {"site": "P", "mean": 4.08, "tensor": [[4.05, -0.31, 0.15], [-0.33, 3.88, -1.11], [-0.06, -0.05, 4.31]]}, {"site": "O1", "mean": -2.08, "tensor": [[-3.94, 0, 0.81], [0, -0.99, 0], [0.76, 0, -1.3]]}, {"site": "O2", "mean": -1.85, "tensor": [[-1.5, 0.07, -0.72], [-0.43, -1.49, -1.08], [-0.68, -0.13, -2.57]]}, {"site": "O3", "mean": -1.81, "tensor": [[-1.46, 0.2, -0.09], [0.13, -2.29, 1.28], [0.1, 0.84, -1.67]]}, {"site": "O4", "mean": -1.77, "tensor": [[-1.44, 0.14, 0.08], [-0.01, -2.16, -0.28], [0.06, -0.78, -1.71]]}], "infrared_active_frequencies_cm-1": [53, 69, 85, 136, 151, 182, 197, 197, 268, 289, 352, 353, 372, 381, 392, 405, 444, 503, 516, 524, 560, 564, 709, 925, 1025, 1028, 1037, 1101, 1107, 1123], "permittivity_that_each_adds": [13.1, 0.41, 0.12, 0.41, 0.03, 0.41, 0.08, 0.14, 0.69, 0.12, 0.02, 0.15, 0.01, 0.02, 0.05, 0.05, 0.04, 0.08, 0.52, 0.01, 0.01, 0.1, 0.0, 0.13, 0.16, 0.3, 0.06, 0.11, 0.09, 0.02], "other_optical_frequencies_cm-1": [], "highest_polar_longitudinal_frequency_cm-1": 1214}, "structure": {"cell": {"a": 6.745, "b": 8.393, "c": 4.53, "beta": 106.49}, "sites": [["Cu", "2a", 0, 0, 0], ["Mn", "2a", 0, 0.3825, 0], ["P", "4c", 0.209, 0.6932, 0.4079], ["O", "2b", 0, 0.6932, 0.5], ["O", "4c", 0.1217, 0.1874, 0.2835], ["O", "4c", 0.2147, 0.8474, 0.2308], ["O", "4c", 0.2144, 0.5466, 0.2183]], "relaxed_in": "r²SCAN+U (U = 1.7 eV on Mn)", "starting_structure": "a calculated one from the Open Quantum Materials Database"}, "ground_state": {"method": "r²SCAN+U", "program": "dft", "energy_above_hull_meV_per_atom": 30, "magnetic_order": "antiferromagnetic"}, "notes_on_the_results": {"notes": ["Those differ slightly, which adds to the error of any difference between the runs, and can by itself fail a check.", "Of the 17.4 that the ions add to the mean permittivity, 13.1 comes from the vibration at 53 cm⁻¹ (kinetic energy 45% Mn, 32% O, 12% Cu and 11% P). The polar vibrations' mean frequency, weighted by what each adds and taken over inverse squares, is 60 cm⁻¹.", "The lowest optical vibration's kinetic energy is 45% Mn, 32% O, 12% Cu and 11% P, and the highest one's 61% O and 39% P.", "In this method a strain lowers the structure's energy, so it is mechanically unstable, and these values are for it undistorted.", "Where the gap without exact exchange is narrow or closed, as it is here, HSE06's electronic permittivity can be far off.", "Whether it has a gap depends on its magnetic state, since it is a metal in at least one other that was tried.", "For comparison, the crystal was relaxed again and calculated wholly in PBEsol, with a U of 7 eV on Cu and 3.9 eV on Mn. Its volume there is 0.2% larger. Its gap on the k-mesh is then 0.93 eV. That gives a mean electronic permittivity of 4.09 and no firm static one, with the lowest vibration at 34 cm⁻¹. That relaxation, and any run in PBEsol with phonons or Berry phases, count in this record's times, but not in its values.", "The remaining notes are on the crystal's structure and ground state.", "The crystal lies 30 meV per atom above another structure of this formula, one built by analogy with a form of ZnMnP₂O₇, in space group P2_1/c.", "The crystal has moments on Cu, which has no U, and in our tests on such compounds the gap in r²SCAN+U was typically a third of HSE06's."]}, "run_times": {"this_property": ["r²SCAN+U finite-difference Γ-point phonons with their ground state (22 atoms, 144 k-points, spin-polarised): 19 min on 16 vCPUs (Intel Xeon).", "r²SCAN+U single point with Berry-phase polarisation, 37 runs (22 atoms, 196 k-points, spin-polarised): 14 s to 2.2 min each on 16 vCPUs, summing to 35 min.", "HSE06 single point (22 atoms, 30 k-points, spin-polarised): 41 s on 16 vCPUs (AMD EPYC).", "HSE06 DFPT permittivity and Born charges with their ground state (22 atoms, 30 k-points, further k-points of its own for the field's response, spin-polarised): 2.7 min on 32 vCPUs (AMD EPYC).", "r²SCAN+U finite-difference Γ-point phonons with their ground state (22 atoms, 648 k-points, spin-polarised): 6.1 h on 16 vCPUs (Intel Xeon).", "PBEsol+U single point, 4 runs (22 atoms, spin-polarised): from 7 s (24 k-points, light settings) to 18 s (45 k-points) on 4 vCPUs (AMD EPYC), summing to 55 s.", "PBEsol+U single point, 2 runs (22 atoms, spin-polarised): 18 s (144 k-points) and 19 s (192 k-points) on 16 vCPUs (AMD EPYC).", "PBEsol+U search for the lowest filling of the orbitals, 2 runs (22 atoms, 12 k-points, spin-polarised, light settings): 10 to 80 s each on 4 vCPUs (AMD EPYC).", "PBEsol+U relaxation (22 atoms, 96 k-points, spin-polarised, 8 steps): 27 s on 16 vCPUs (AMD EPYC).", "PBEsol+U single point with band energies, 2 runs (22 atoms, 144 k-points, spin-polarised): 22 s (bands at 30 k-points) and 44 s (bands at 160 k-points) on 16 vCPUs (AMD EPYC).", "PBEsol+U DFPT Γ-point phonons, permittivity and Born charges with their ground state (22 atoms, 96 k-points, further k-points of its own for the field's response, spin-polarised): 2.3 min on 16 vCPUs (AMD EPYC).", "PBEsol+U DFPT Γ-point phonons with their ground state (22 atoms, 405 k-points, spin-polarised): 6.1 min on 16 vCPUs (AMD EPYC).", "Together these used 116 vCPU-hours."]}}